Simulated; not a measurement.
{"formula": "BaLaON", "space_group": "Pmc2_1", "property": "effective masses", "method": {"name": "r²SCAN without spin–orbit coupling or phonons, as the bare bands' conductivity masses, averaged over each edge's carriers at 300 K", "program": "The DFT code and BoltzTraP2 26.3.1", "known_error": "In our tests against HSE06 with spin–orbit coupling, r²SCAN's mean masses were 8% off for the electrons of 12 semiconductors and 13% off for the holes of nine, which were mostly too light."}, "notes": ["A carrier's mass is the harmonic mean over directions.", "The distance to the next band is the least at one k-point, among the states within 0.1 eV of the edge.", "Coordinates of k are in the reciprocal axes of the conventional cell.", "The remaining notes are on the crystal's structure and ground state.", "The gap in r²SCAN is typically 20 to 30% too narrow, by our tests."], "structure": {"cell": {"a": 4.353, "b": 7.553, "c": 5.715}, "sites": [["Ba", "2a", 0, 0.1702, 0], ["La", "2b", 0.5, 0.3409, 0.5087], ["O", "2a", 0, 0.194, 0.4737], ["N", "2b", 0.5, 0.3583, 0.926]], "relaxed_in": "r²SCAN", "starting_structure": "a calculated one from the Open Quantum Materials Database"}, "values": {"electron_mass_mₑ": 0.5, "electron_masses_by_direction_mₑ": {"along a": 0.47, "along b": 0.51, "along c": 0.53}, "electron_density_of_states_mass_mₑ": 0.49, "effective_density_of_conduction_states_at_300_K_per_cm3": 8.5e+18, "conduction_bottom_at": "Γ", "distance_to_the_next_conduction_band_eV": 0.77, "hole_mass_mₑ": 1.7, "hole_masses_by_direction_mₑ": {"along c": 1.0, "along a": 1.4, "along b": 21}, "hole_density_of_states_mass_mₑ": 2.3, "effective_density_of_valence_states_at_300_K_per_cm3": 8.5e+19, "valence_top_at": "zone-boundary point k = (0.5, 0.5, 0)", "distance_to_the_next_valence_band_eV": 0.19}, "ground_state": {"method": "r²SCAN", "program": "dft", "energy_above_hull_meV_per_atom": 85, "magnetic_order": "none"}, "run_times": {"this_property": ["r²SCAN single point with band energies, 2 runs (8 atoms, 48 k-points): 10 s (bands at 21 k-points) and 15 s (bands at 60 k-points) on 4 vCPUs (AMD EPYC).", "r²SCAN single point with band energies, 4 runs (8 atoms, 48 k-points): from 8 s (bands at 250 k-points) to 15 s (bands at 320 k-points) on 16 vCPUs (AMD EPYC), summing to 47 s.", "BoltzTraP2, band interpolation and Boltzmann transport (8 atoms, 4 bands, 512 irreducible k-points): 23 s on 4 vCPUs (AMD EPYC).", "Together these used 16 vCPU-minutes."]}}